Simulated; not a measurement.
{"formula": "LuY3O6", "space_group": "C2", "property": "point defect", "of": {"defect": "Cl on O's site", "site": ["O", "4c", 0.1417, 0.3798, 0.2587]}, "method": {"name": "HSE06 supercell at one k-point, with the atoms held where r²SCAN left them after a search in PBEsol, and corrected for its size", "program": "VASP 6.6.1, with our DFT code for the band gap and the permittivities, and pydefect 0.10.1 for the correction"}, "notes": ["Only the nearest neighbours are listed, so longer bonds may be left out.", "The remaining notes are on the crystal's structure and ground state.", "The gap in r²SCAN is typically 20 to 30% too narrow, by our tests."], "caution": "Some of these results are doubtful; see the notes after them.", "values": {"host_band_gap_eV": 5.59, "stable_charges": [1, 0], "further_charges_may_be_stable": true, "transition_levels": [{"charges": "+1/0", "above_valence_band_eV": 4.9, "below_conduction_band_eV": 0.69}]}, "structure": {"cell": {"a": 14.913, "b": 10.548, "c": 10.543, "beta": 134.99}, "sites": [["Lu", "2a", 0, 0, 0], ["Lu", "2a", 0, 0.498, 0], ["Lu", "4c", 0.249, 0.2819, 0.2166], ["Y", "2b", 0, 0.0636, 0.5], ["Y", "2b", 0, 0.5656, 0.5], ["Y", "4c", 0.0009, 0.2808, 0.2478], ["Y", "4c", 0.0005, 0.7827, 0.7504], ["Y", "4c", 0.2174, 0.5319, 0.4671], ["Y", "4c", 0.2187, 0.0319, 0.969], ["Y", "4c", 0.249, 0.7819, 0.2809], ["O", "4c", 0.0959, 0.6501, 0.2038], ["O", "4c", 0.0981, 0.4119, 0.4879], ["O", "4c", 0.0995, 0.1517, 0.995], ["O", "4c", 0.1017, 0.9104, 0.7087], ["O", "4c", 0.128, 0.9249, 0.2778], ["O", "4c", 0.1285, 0.423, 0.9793], ["O", "4c", 0.1301, 0.1409, 0.4787], ["O", "4c", 0.1305, 0.6427, 0.7814], ["O", "4c", 0.1395, 0.8818, 0.0202], ["O", "4c", 0.1409, 0.1842, 0.7626], ["O", "4c", 0.1417, 0.3798, 0.2587], ["O", "4c", 0.1432, 0.6863, 0.5239]], "relaxed_in": "r²SCAN", "starting_structure": "a guess, made by putting other elements into another crystal's structure, and relaxing or resizing it with learned potentials"}, "ground_state": {"method": "r²SCAN", "program": "our DFT code", "energy_above_hull_meV_per_atom": 2, "magnetic_order": "none"}, "notes_on_the_results": {"notes": ["Charges from +1 to −1 were calculated, in a supercell of 80 atoms whose images lie 10.5 Å apart. There, at one mean-value k-point, away from Γ, VASP relaxed 13 defect structures with PBEsol, and then, with r²SCAN, the best at each charge that the defect held. A relaxation stops, often at its first step in the second functional, once it is predicted to gain under 4 meV more in the first or 8 meV in the second, and that gain is counted. One that runs out of steps may have up to 50 meV left. The size correction (after Kumagai and Oba) uses a static permittivity of 12.7 to 12.9 by axis. Of three sites it is on the one that is lowest at a charge of +1, by 0.02 and 0.06 eV in PBEsol. Its other charges were started only there, and on another site its levels may differ. Of the twelve sites that O has, only three were calculated.", "VASP then ran HSE06 on four of the defect's structures and on the perfect cell, with the atoms held. Those are the states that were stable in r²SCAN or might become so, and the hybrid hasn't tested any other charge. The valence-band top is the perfect cell's highest level, moved by r²SCAN's step from its k-point to the true top, and the gap of 5.6 eV is HSE06's by our DFT code.", "As the Fermi level rises through the gap, the defect's charge goes from +1 to 0. (+1/0) lies 4.90 eV above the valence-band top and 0.69 eV below the conduction-band bottom. No negative state was found to be stable in the gap (but no starting structure put a second electron into the first one's distortion).", "Counting from the valence-band top, the study from r²SCAN's energies, in the same gap, has (+1/0) at 4.63 eV. That study's energy at a charge of 0 isn't plain r²SCAN's, whose self-interaction tends to spread a carrier. The trapped electron's energy is taken from its orbital, as calculated in the same structure without that carrier. Not all of that study's levels are settled.", "At a charge of +1, it has 2 Lu at 2.46 to 2.73 Å, 2 Y at 2.58 Å and 3 O at 2.83 to 2.99 Å, where O had 2 Lu at 2.20 to 2.30 Å, 2 Y at 2.27 Å and 2 O at 2.85 to 2.93 Å, and lies 0.3 Å off the site. At a charge of 0, with one unpaired electron and 55% of the atoms' spin on two Y, it has 2 Lu at 2.48 to 2.72 Å, 2 Y at 2.62 Å and 3 O at 2.85 to 2.98 Å, where O had 2 Lu at 2.20 to 2.30 Å, 2 Y at 2.27 Å and 2 O at 2.85 to 2.93 Å, and lies 0.4 Å off the site.", "With self-interaction taken out, the study in r²SCAN traps an electron 0.97 eV from the conduction-band bottom, at a charge of 0. Methods can differ by half an eV or more on such a carrier, even on one structure.", "At a charge of −1 the extra electrons spread widely from each of the search's usual starting structures that settled in PBEsol, whose conduction band lies too low. So four distorted starting structures were relaxed again at a k-point where that band lies 0.47 eV higher. The lowest structure that kept those electrons localised was relaxed in r²SCAN at the usual k-point, and kept them there too.", "HSE06 often makes so wide a gap too narrow, by a few tenths of an eV or, in the widest, by over 2 eV, so levels may lie further from one edge or both than is given, and one just inside the true gap may be missed."], "on_the_method": {"known_error": "Twenty donors' levels were 0.13 eV from measured ones on average, but the eight deeper than 0.1 eV were 0.3 off and the worst 1.2."}}, "run_times": {"this_property": ["Our DFT code, r²SCAN single point (40 atoms, 24 k-points): 16 s on 16 vCPUs (AMD EPYC).", "Our DFT code, HSE06 single point with band energies (40 atoms, 2×2×2 k-mesh, bands at 2 k-points): 5.1 min on 16 vCPUs (AMD EPYC).", "Our DFT code, r²SCAN single point with band energies (40 atoms, 32 k-points, bands at 4 k-points): 25 s on 16 vCPUs (AMD EPYC).", "Our DFT code, r²SCAN DFPT Γ-point phonons, permittivity and Born charges with their ground state (40 atoms, 24 k-points, further k-points of its own for the field's response): 5.0 min on 16 vCPUs (AMD EPYC).", "pydefect, finite-size charge corrections, 19 runs: 2 to 4 s each on 4 vCPUs, summing to 45 s.", "Its runs, timed or not, include those on the perfect crystal, and the semilocal search for the defect's structures."]}}